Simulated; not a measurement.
{"formula": "BaCeO3", "space_group": "Pm-3m", "property": "band gap", "method": {"name": "HSE06, without phonons or spin–orbit coupling, but for the values that name the coupling", "program": "dft", "known_error": "In our three tests on gaps that end in an empty f level, HSE06 without spin–orbit coupling lay 0 to 1.1 eV above the measured optical gap."}, "notes": ["The change that spin–orbit coupling makes to the gap is from HSE06 made self-consistent with it."], "structure": {"cell": {"a": 4.444}, "sites": [["Ba", "1a", 0, 0, 0], ["Ce", "1b", 0.5, 0.5, 0.5], ["O", "3c", 0, 0.5, 0.5]], "relaxed_in": "r²SCAN", "starting_structure": "a calculated one from the Materials Project"}, "values": {"band_gap_eV": 4.27, "gap_type": "indirect", "valence_top_at": "Γ", "conduction_bottom_at": "R", "least_direct_gap_eV": 4.49, "least_direct_gap_at": "Γ", "band_gap_with_spin_orbit_eV": 3.97, "least_direct_gap_with_spin_orbit_eV": 4.28}, "measured": ["Measured on BaCeO3 (Pnma): band gap 4.1 eV (optical absorption).", "Measured on BaCeO3 (perovskite, Pnma): band gap 3.2 eV.", "Measured on BaCeO3 (Pnma): optical gap 3.1 eV (powder, onset of absorption edge, air-annealed, optical transmission).", "Measured on BaCeO3 (Pnma): optical gap 4.1 eV (at an unstated temperature, by optical absorption spectroscopy)."], "ground_state": {"method": "r²SCAN", "program": "dft", "energy_above_hull_meV_per_atom": 48, "band_gap_eV": 2.62, "magnetic_order": "none"}, "notes_on_the_results": {"notes": ["The remaining notes are on the crystal's structure and ground state.", "The crystal lies 48 meV per atom above another structure of this formula, a measured one (COD 2106625) in space group Pnma."]}, "run_times": {"this_property": ["HSE06 single point with band energies (5 atoms, 5×5×5 k-mesh, bands at 3 k-points): 29 s on 16 vCPUs (AMD EPYC).", "r²SCAN+SOC single point with band energies (5 atoms, 5×5×5 k-mesh, with a search for the band edges over many further k-points): 6 s on 16 vCPUs (AMD EPYC).", "HSE06+SOC single point with band energies (5 atoms, 5×5×5 k-mesh, bands at 1 k-point): 58 s on 16 vCPUs (AMD EPYC).", "Together these used 25 vCPU-minutes."]}}